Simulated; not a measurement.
{"formula": "PdSiTe4", "space_group": "C2/m", "property": "optical response and colour of a metal", "method": {"name": "r²SCAN+rVV10", "program": "dft", "known_error": "In our tests on 21 metals, its reflectance near 633 nm missed the measured one by 4 percentage points in the median, but by 19 to 28 in copper, TiN and AuAl₂, and in an earlier test by 38 in VN."}, "notes": ["The spectrum is that of independent particles, without local fields or spin–orbit coupling. The free electrons' damping isn't calculated, but taken as 0.1 eV. The transitions between bands are smeared by 0.1 eV, and their lifetimes, which would smooth peaks and dips, are left out.", "A reflectance is a flat surface's at normal incidence, and the colour is that of its mirror reflection in daylight. They and ε are means over polarisations. The film is free-standing and has that mean ε, and the sunlight is AM1.5G. The sphere is far smaller than the wavelength, and a value for a range is a mean over photon energy.", "Local fields would change ε most for light polarised perpendicular to its layers.", "The lowest plasmon is taken as the first energy at which ε₁ rises through zero with an ε₂ under 2, or under 5 if that zero is sharp. The strongest peak of energy loss can lie far higher. Over 8 eV ε₁ often grazes zero, so the plasmon can be many eV wide, and another zero could have counted. Its energy hasn't been tested against measurement."], "values": {"unscreened_plasma_energy_of_free_electrons_eV": 1.71, "least_unscreened_plasma_energy_over_polarisations_eV": 1.64, "polarisation_of_plasmon_and_onset": "in the direction in which the crystal conducts best", "lowest_plasmon_eV": 17.66, "interband_onset_eV": null, "reflectance_percent": {"450 nm": 45, "550 nm": 56, "633 nm": 58, "650 nm": 58}, "permittivity_at_633_nm": {"ε1": 0.33, "ε2": 26}, "interband_ε2": {"0.5 eV": 16, "0.75 eV": 21, "1 eV": 33, "1.25 eV": 37, "1.5 eV": 27, "2 eV": 25, "3 eV": 9.9, "5 eV": 8.3}, "colour_CIELAB": {"L*": 80, "a*": -2, "b*": 10, "C*": 10}, "sunlight_absorbed_by_an_opaque_piece_percent": 46, "daylight_through_a_10_nm_film_percent": 23, "width_of_hyperbolic_range_eV": 0.0, "absorption_of_a_small_sphere_in_water_um2_per_um3": {"400 to 700 nm": 17, "700 to 1350 nm": 3.5}, "mean_interband_ε2_from_800_to_2500_nm": 28}, "structure": {"cell": {"a": 12.182, "b": 3.923, "c": 6.682, "beta": 100.34}, "sites": [["Pd", "2a", 0, 0, 0], ["Si", "2d", 0, 0.5, 0.5], ["Te", "4i", 0.1279, 0, 0.3733], ["Te", "4i", 0.378, 0, 0.1274]], "relaxed_in": "r²SCAN+rVV10", "starting_structure": "a calculated one from the Alexandria database"}, "ground_state": {"method": "r²SCAN+rVV10", "program": "dft", "energy_above_hull_meV_per_atom": 34, "magnetic_order": "none"}, "notes_on_the_results": {"notes": ["The free electrons' plasma energy is 1.71 eV (1.8 at 7° from a, 1.7 along b and 1.6 nearly perpendicular to the ab plane). The plasmon is given for light polarised in the direction in which the crystal conducts best. That polarisation's ε₁ first rises through zero at 0.24 eV, but with an ε₂ of 21 that is too damped to count as a plasmon. The lowest zero that is sharp, or has little loss, is the plasmon at 17.66 eV.", "Up to 8 eV, the mean ε₂ of the transitions between bands has local peaks of 39 at 1.2 eV and 13 at 3.5 eV. For light polarised in the direction in which the crystal conducts best, the ε₂ of the transitions between bands is already over 1 at 0.3 eV, the lowest energy that is looked at, so no onset is given. A clear window, in which it stays under 1 just above the plasmon, is looked for only where the plasmon lies under 5 eV.", "At 633 nm, by axis, ε is −8.1 + 26i at 17° from a, 2.4 + 24i along b and 6.7 + 28i at 27° from c. Depending on the polarisation, the reflectance runs from 55 to 64%, a contrast of 9 points.", "The absorption of a small sphere of it in water has no strong, clear peak between 0.5 and 5 eV, but rises to 59 μm² per μm³ by 5 eV. The sphere's plasmon needs ε₁ near −3.5 and a small ε₂.", "From 2.55 eV to 5.96 eV, ε₁ is negative for one polarisation and positive for another, and that is the widest of several such stretches. But to count as hyperbolic it has to be larger in size than ε₂ in both, and no such range is 0.05 eV wide. Within that stretch it comes nearest at 2.88 eV, where ε is −4.7 + 10i perpendicular to the bc plane and 4.1 + 7.9i along b."]}, "run_times": {"this_property": ["r²SCAN+rVV10 single point with independent-particle optics (6 atoms, 432 k-points, 93 bands, k·p interpolation between the k-points): 39 s on 16 vCPUs (AMD EPYC)."]}}